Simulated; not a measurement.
{"formula": "RbHoS2", "space_group": "R-3m", "property": "infrared spectrum", "method": {"name": "r²SCAN+rVV10, from the harmonic vibrations at Γ and the Born charges, with the response to a field in r²SCAN", "program": "our DFT code", "known_error": "In our tests of r²SCAN on 200 measured infrared and Raman lines of 41 crystals, half of the frequencies were within 1.6% and nine in ten within 7%, soft ones worst, but no intensity was compared with a measurement; none of those tests used our PAW files with 4f in the core."}, "notes": ["By symmetry, the optical modes are A1g + Eg, seen in Raman spectra alone; and 2A2u + 2Eu, seen in infrared spectra alone.", "Only a few kinds of bond are examined in naming a mode's motion, so it may also stretch others.", "The lines are at their harmonic, transverse frequencies. Stability away from Γ wasn't calculated. Intensities are areas, averaged over directions and for a mole of the formula as it's written. A relative one has the largest as 100, and is null where symmetry forbids the line. Brackets give the direction of the field that is absorbed. Only the main shares of the kinetic energy are given.", "The remaining notes are on the crystal's structure and ground state.", "Ho is calculated as trivalent, with its 4f electrons held in the core, so their moment and levels are left out. Its PAW file is pslibrary's, regenerated with an added f projector that was set by agreement with VASP.", "The gap in r²SCAN+rVV10 is usually too narrow, but the 4f levels that are left out, above all Pr's and Tb's, can really lie inside a wide gap, and make the real one narrower still."], "structure": {"cell": {"a": 4.016, "c": 22.819}, "sites": [["Rb", "3a", 0, 0, 0], ["Ho", "3b", 0, 0, 0.5], ["S", "6c", 0, 0, 0.231]], "relaxed_in": "r²SCAN+rVV10", "starting_structure": "a measured one from the Crystallography Open Database"}, "values": {"infrared_active_lines": 4, "strongest_line_cm-1": 180, "its_intensity_km_per_mol": 1078, "total_intensity_km_per_mol": 1353, "highest_polar_longitudinal_frequency_cm-1": 298, "lines": [{"frequency_cm-1": 75, "symmetry": "Eu (⊥ c)", "relative_intensity": 0, "raman_active": false, "kinetic_energy": "Rb 70%, Ho 28%"}, {"frequency_cm-1": 127, "symmetry": "A2u (∥ c)", "relative_intensity": 5, "raman_active": false, "kinetic_energy": "Rb 73%, Ho 20%"}, {"frequency_cm-1": 180, "symmetry": "Eu (⊥ c)", "relative_intensity": 100, "raman_active": false, "kinetic_energy": "S 78%, Ho 19%", "motion": "stretches Ho–S"}, {"frequency_cm-1": 219, "symmetry": "Eg", "relative_intensity": null, "raman_active": true, "kinetic_energy": "S 100%", "motion": "stretches Ho–S"}, {"frequency_cm-1": 244, "symmetry": "A2u (∥ c)", "relative_intensity": 21, "raman_active": false, "kinetic_energy": "S 72%, Ho 28%", "motion": "stretches Ho–S"}, {"frequency_cm-1": 283, "symmetry": "A1g", "relative_intensity": null, "raman_active": true, "kinetic_energy": "S 100%"}]}, "ground_state": {"method": "r²SCAN+rVV10", "program": "our DFT code", "energy_above_hull_meV_per_atom": 0, "magnetic_order_without_4f_moments": "none"}, "notes_on_the_results": {"notes": ["The Born charges, as means over directions and each element's atoms, are 1.29 for Rb, 3.47 for Ho and −2.38 for S. A line's dipole needn't follow from the mean Born charges, since their principal values run from 1.03 to 1.83 for Rb and from 1.93 to 4.24 for Ho."]}, "run_times": {"this_property": ["Our DFT code, r²SCAN+rVV10 finite-difference Γ-point phonons with their ground state (4 atoms, 100 k-points): 3.2 min on 4 vCPUs (AMD EPYC).", "Our DFT code, r²SCAN DFPT permittivity and Born charges with their ground state (4 atoms, 100 k-points, 240-point k-mesh for the field's response in a reduced basis, 1,400-point k-mesh for the sum of the electric susceptibility): 2.2 min on 4 vCPUs (AMD EPYC).", "Together these used 22 vCPU-minutes."]}}